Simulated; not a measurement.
{"formula": "La7Mo7O30", "space_group": "R-3", "property": "Bader charges", "method": {"name": "r²SCAN+U (U = 2.7 eV on Mo), with Bader's analysis of the density", "program": "our DFT code", "known_error": "In our tests on over 100 crystals, our DFT code's and VASP's mean charges of an element differed by 0.01 e in the median, and by about 0.3 e at most, in perchlorates, where our DFT code's match a calculation with all the electrons."}, "notes": ["Sites are numbered by element in the order of the structure's list, and are given only where an element's atoms differ by 0.05 e or more.", "A Bader charge is not an oxidation state: in a salt it's usually smaller, and in an alloy it also counts how the atoms share the space.", "Our own script averages the atoms' charges, and gives any maximum of the density on a bond between two like atoms of a non-metal or metalloid to those atoms.", "The remaining notes are on the crystal's structure and ground state.", "The gap in r²SCAN+U may be too narrow, but a U on Mo or W can also open a gap in a crystal that is really a metal.", "r²SCAN+U can choose the wrong magnetic order, or give one to a crystal that really has none."], "caution": "The crystal's structure or ground state is in some doubt; see the notes after the results.", "structure": {"cell": {"a": 17.083, "c": 6.872}, "sites": [["La", "3a", 0, 0, 0], ["La", "18f", 0.0136, 0.2168, 0.3296], ["Mo", "3b", 0, 0, 0.5], ["Mo", "18f", 0.0088, 0.1964, 0.8291], ["O", "18f", 0.0373, 0.9279, 0.3048], ["O", "18f", 0.0421, 0.4224, 0.6622], ["O", "18f", 0.0522, 0.5936, 0.9738], ["O", "18f", 0.0558, 0.8832, 0.9595], ["O", "18f", 0.0951, 0.2391, 0.6396]], "relaxed_in": "r²SCAN+U (U = 2.7 eV on Mo)", "starting_structure": "a calculated one from the Materials Project"}, "values": {"mean_charges_e": {"La": 2.25, "Mo": 2.74, "O": -1.16}, "charges_of_unlike_sites_e": {"La1": 2.2, "La2": 2.26, "Mo1": 2.02, "Mo2": 2.86, "O1": -1.29, "O2": -1.12, "O3": -1.07, "O4": -1.22, "O5": -1.11}, "mean_basin_volumes_Å3": {"La": 17.5, "Mo": 9.2, "O": 13.1}}, "ground_state": {"method": "r²SCAN+U", "program": "our DFT code", "energy_above_hull_meV_per_atom": 1, "magnetic_order": "ferromagnetic", "kind_of_order_is_decided_in_this_method": false}, "notes_on_the_results": {"notes": ["The remaining notes are on the crystal's structure and ground state.", "The magnetic order is undecided, since the lowest states are too close to rank with confidence.", "The gap depends on the order: in r²SCAN+U and on the same k-points, another state, with opposed spins and no net moment, has a gap that is 0.07 eV wider."]}, "run_times": {"this_property": ["Our DFT code, r²SCAN+U single point with Bader charges (44 atoms, 128 k-points, spin-polarised): 82 s on 16 vCPUs (AMD EPYC)."]}}